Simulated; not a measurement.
{"formula": "Zr3O3N2", "space_group": "Cmc2_1", "property": "electronic permittivity and Born charges", "method": {"name": "HSE06 perturbation theory, with the ions held, on the structure from r²SCAN", "program": "dft", "known_error": "In our tests of HSE06 on 19 crystals without moments, the electronic permittivity was typically 2% from the measured one, and at worst 35% too low."}, "notes": ["The indices and the reflectance, at normal incidence, hold well below the gap and above the vibrations, and the polarisability is by Clausius and Mossotti's relation. A single permittivity is a mean over directions, and the single index and the reflectance follow from the mean electronic permittivity. The principal indices are listed lowest first, and the birefringence is their spread.", "Tensors have x along a and y in the plane of a and b, and a Born tensor is that of the atom at its site's listed position, with a row for each direction of the field. An element's sites are numbered in the structure's order.", "The structure's stability wasn't tested in HSE06.", "The remaining notes are on the crystal's structure and ground state.", "The gap in r²SCAN is typically 20 to 30% too narrow, by our tests."], "structure": {"cell": {"a": 3.966, "b": 10.741, "c": 10.794}, "sites": [["Zr", "4a", 0, 0.1352, 0], ["Zr", "4a", 0, 0.1372, 0.3839], ["Zr", "4a", 0, 0.1841, 0.69], ["O", "4a", 0, 0.0433, 0.822], ["O", "4a", 0, 0.245, 0.1793], ["O", "4a", 0, 0.308, 0.5203], ["N", "4a", 0, 0.048, 0.5524], ["N", "4a", 0, 0.2924, 0.8636]], "relaxed_in": "r²SCAN", "starting_structure": "a calculated one from the Materials Project"}, "values": {"electronic_permittivity": 5.06, "refractive_index": 2.25, "principal_refractive_indices": [2.179, 2.256, 2.31], "birefringence": 0.131, "reflectance_below_the_gap": 0.148, "electronic_polarisability_Å3_per_formula_unit": 15.8, "electronic_permittivity_tensor": [[4.75, 0, 0], [0, 5.34, 0], [0, 0, 5.09]], "born_charges_e": [{"site": "Zr1", "mean": 5.0, "tensor": [[4.52, 0, 0], [0, 6.36, -0.17], [0, -0.44, 4.13]]}, {"site": "Zr2", "mean": 4.79, "tensor": [[5.24, 0, 0], [0, 4.94, -0.66], [0, -0.62, 4.2]]}, {"site": "Zr3", "mean": 5.4, "tensor": [[4.4, 0, 0], [0, 4.75, 0.26], [0, 1.09, 7.05]]}, {"site": "O1", "mean": -2.62, "tensor": [[-0.81, 0, 0], [0, -3.75, 0.76], [0, 1.01, -3.29]]}, {"site": "O2", "mean": -2.73, "tensor": [[-3.65, 0, 0], [0, -1.82, -0.4], [0, -0.05, -2.72]]}, {"site": "O3", "mean": -2.73, "tensor": [[-3.8, 0, 0], [0, -2.41, 0.38], [0, 0.11, -1.99]]}, {"site": "N1", "mean": -3.5, "tensor": [[-1.2, 0, 0], [0, -5.07, -0.42], [0, -1.24, -4.24]]}, {"site": "N2", "mean": -3.61, "tensor": [[-4.68, 0, 0], [0, -3.01, -0.07], [0, -0.32, -3.14]]}]}, "ground_state": {"method": "r²SCAN", "program": "dft", "energy_above_hull_meV_per_atom": 67, "magnetic_order": "none"}, "notes_on_the_results": {"notes": ["The remaining notes are on the crystal's structure and ground state.", "Another structure of this formula, one from the Materials Project in space group Cm, lies 64 meV per atom below the crystal."]}, "run_times": {"this_property": ["HSE06 single point (16 atoms, 12 k-points): 13 s on 16 vCPUs (AMD EPYC).", "HSE06 DFPT permittivity and Born charges with their ground state (16 atoms, 12 k-points, further k-points of its own for the field's response): 51 s on 16 vCPUs (AMD EPYC).", "Together these used 17 vCPU-minutes."]}}